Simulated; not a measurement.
{"formula": "Li2Mo2O5(SeO3)2", "space_group": "Pmn2_1", "property": "relaxed structure and ground state", "method": {"name": "rev-vdW-DF2", "program": "VASP 6.6.1", "in_general": "The crystal is relaxed with density functional theory in VASP, a plane-wave PAW code, using rev-vdW-DF2, a nonlocal van der Waals functional, with spin. DFT starts from a learned potential's guess (PET-MAD or PET-OMat) where that lies near the starting structure, and from the starting structure too where the guess goes far. A few collinear magnetic orders are tried wherever a moment survives, and the relaxation keeps the starting symmetry unless such an order lowers it. All this is at 0 K, for perfectly ordered crystals, without zero-point energy, spin–orbit coupling or a Hubbard U. VASP gives the energies, forces and stresses, and our own optimiser moves the atoms and the cell, with the stress corrected for the finite cutoff."}, "values": {"volume_Å3_per_atom": 13.09, "density_g_per_cm3": 4.03, "formation_energy_eV_per_atom": -1.716, "band_gap_eV": 2.38, "least_direct_gap_eV": 2.4, "magnetic_order": "none"}, "structure": {"cell": {"a": 8.301, "b": 16.703, "c": 19.266}, "sites": [["Li", "2a", 0, 0.003, 0], ["Li", "2a", 0, 0.0147, 0.4848], ["Li", "2a", 0, 0.4932, 0.2518], ["Li", "2a", 0, 0.4983, 0.7312], ["Li", "4b", 0.2264, 0.3408, 0.4937], ["Li", "4b", 0.2275, 0.1664, 0.2425], ["Li", "4b", 0.2354, 0.6745, 0.4855], ["Li", "4b", 0.2353, 0.8377, 0.2431], ["Mo", "4b", 0.2021, 0.8622, 0.5703], ["Mo", "4b", 0.2035, 0.8428, 0.0617], ["Mo", "4b", 0.2039, 0.0022, 0.8454], ["Mo", "4b", 0.2045, 0.6481, 0.8151], ["Mo", "4b", 0.2065, 0.4889, 0.094], ["Mo", "4b", 0.2075, 0.3504, 0.812], ["Se", "2a", 0, 0.0123, 0.2205], ["Se", "2a", 0, 0.1724, 0.8804], ["Se", "2a", 0, 0.2362, 0.3907], ["Se", "2a", 0, 0.2624, 0.6409], ["Se", "2a", 0, 0.2697, 0.1113], ["Se", "2a", 0, 0.4668, 0.9253], ["Se", "2a", 0, 0.5209, 0.4663], ["Se", "2a", 0, 0.6578, 0.1253], ["Se", "2a", 0, 0.704, 0.6735], ["Se", "2a", 0, 0.7833, 0.3666], ["Se", "2a", 0, 0.7995, 0.9188], ["Se", "2a", 0, 0.9832, 0.6776], ["O", "2a", 0, 0.0059, 0.7657], ["O", "2a", 0, 0.0084, 0.897], ["O", "2a", 0, 0.1056, 0.2502], ["O", "2a", 0, 0.1785, 0.6856], ["O", "2a", 0, 0.2696, 0.8482], ["O", "2a", 0, 0.2754, 0.026], ["O", "2a", 0, 0.3137, 0.445], ["O", "2a", 0, 0.4018, 0.7903], ["O", "2a", 0, 0.481, 0.0144], ["O", "2a", 0, 0.492, 0.1432], ["O", "2a", 0, 0.5991, 0.7849], ["O", "2a", 0, 0.6163, 0.49], ["O", "2a", 0, 0.7252, 0.8565], ["O", "2a", 0, 0.7545, 0.0937], ["O", "2a", 0, 0.7865, 0.6192], ["O", "2a", 0, 0.804, 0.2826], ["O", "2a", 0, 0.8903, 0.0303], ["O", "2a", 0, 0.9175, 0.5509], ["O", "4b", 0.1558, 0.1978, 0.1321], ["O", "4b", 0.1562, 0.2494, 0.5765], ["O", "4b", 0.1572, 0.257, 0.3298], ["O", "4b", 0.1583, 0.7278, 0.7285], ["O", "4b", 0.1578, 0.4749, 0.5159], ["O", "4b", 0.1575, 0.6153, 0.0785], ["O", "4b", 0.1594, 0.9641, 0.2675], ["O", "4b", 0.1621, 0.4015, 0.9165], ["O", "4b", 0.1606, 0.7117, 0.377], ["O", "4b", 0.1627, 0.133, 0.835], ["O", "4b", 0.1645, 0.9179, 0.6733], ["O", "4b", 0.165, 0.7693, 0.969], ["O", "4b", 0.1674, 0.9829, 0.414], ["O", "4b", 0.1666, 0.0919, 0.5216], ["O", "4b", 0.1684, 0.411, 0.2671], ["O", "4b", 0.1693, 0.0638, 0.042], ["O", "4b", 0.1674, 0.5714, 0.2915], ["O", "4b", 0.1713, 0.4921, 0.6642], ["O", "4b", 0.2005, 0.8748, 0.1471], ["O", "4b", 0.2029, 0.7925, 0.5039], ["O", "4b", 0.2155, 0.9005, 0.8298], ["O", "4b", 0.2208, 0.6101, 0.8985], ["O", "4b", 0.2353, 0.2868, 0.7416], ["O", "4b", 0.2373, 0.3872, 0.0796]], "relaxed_in": "rev-vdW-DF2", "starting_structure": "a measured one from the Crystallography Open Database", "before_relaxation": {"space_group": "Pmn2_1", "cell": {"a": 8.269, "b": 16.655, "c": 19.232}, "sites": [["Li", "2a", 0, 0.0016, 0], ["Li", "2a", 0, 0.0117, 0.4862], ["Li", "2a", 0, 0.4912, 0.2506], ["Li", "2a", 0, 0.4953, 0.7346], ["Li", "4b", 0.216, 0.3392, 0.4954], ["Li", "4b", 0.223, 0.1666, 0.2443], ["Li", "4b", 0.234, 0.6741, 0.4864], ["Li", "4b", 0.235, 0.838, 0.2448], ["Mo", "4b", 0.2011, 0.8625, 0.5733], ["Mo", "4b", 0.2022, 0.8428, 0.0637], ["Mo", "4b", 0.2037, 0.0024, 0.8477], ["Mo", "4b", 0.2042, 0.6478, 0.8172], ["Mo", "4b", 0.2061, 0.4896, 0.0961], ["Mo", "4b", 0.2066, 0.3508, 0.8149], ["Se", "2a", 0, 0.0107, 0.2245], ["Se", "2a", 0, 0.1726, 0.8814], ["Se", "2a", 0, 0.2366, 0.3904], ["Se", "2a", 0, 0.2642, 0.6385], ["Se", "2a", 0, 0.2661, 0.1167], ["Se", "2a", 0, 0.4655, 0.9284], ["Se", "2a", 0, 0.5183, 0.4701], ["Se", "2a", 0, 0.6584, 0.1257], ["Se", "2a", 0, 0.7058, 0.6767], ["Se", "2a", 0, 0.7807, 0.3693], ["Se", "2a", 0, 0.7983, 0.9206], ["Se", "2a", 0, 0.9834, 0.6806], ["O", "2a", 0, 0.0039, 0.7673], ["O", "2a", 0, 0.0078, 0.8986], ["O", "2a", 0, 0.1024, 0.2551], ["O", "2a", 0, 0.1826, 0.6853], ["O", "2a", 0, 0.2693, 0.8493], ["O", "2a", 0, 0.274, 0.0322], ["O", "2a", 0, 0.3126, 0.4442], ["O", "2a", 0, 0.4021, 0.7925], ["O", "2a", 0, 0.4801, 0.0161], ["O", "2a", 0, 0.4916, 0.1455], ["O", "2a", 0, 0.5989, 0.7867], ["O", "2a", 0, 0.613, 0.4939], ["O", "2a", 0, 0.7242, 0.8604], ["O", "2a", 0, 0.7544, 0.0942], ["O", "2a", 0, 0.7878, 0.6239], ["O", "2a", 0, 0.8003, 0.2857], ["O", "2a", 0, 0.8915, 0.0326], ["O", "2a", 0, 0.9177, 0.5523], ["O", "4b", 0.1546, 0.1971, 0.1355], ["O", "4b", 0.1548, 0.2505, 0.578], ["O", "4b", 0.1555, 0.2572, 0.3317], ["O", "4b", 0.1561, 0.7279, 0.7305], ["O", "4b", 0.1567, 0.4736, 0.5182], ["O", "4b", 0.1572, 0.616, 0.0809], ["O", "4b", 0.157, 0.9625, 0.2691], ["O", "4b", 0.159, 0.4019, 0.92], ["O", "4b", 0.1586, 0.7119, 0.3798], ["O", "4b", 0.1604, 0.1331, 0.8372], ["O", "4b", 0.1613, 0.92, 0.6756], ["O", "4b", 0.162, 0.7701, 0.9706], ["O", "4b", 0.1678, 0.9822, 0.4151], ["O", "4b", 0.1704, 0.0925, 0.5247], ["O", "4b", 0.1696, 0.4099, 0.2693], ["O", "4b", 0.1714, 0.065, 0.0435], ["O", "4b", 0.1712, 0.5716, 0.2944], ["O", "4b", 0.172, 0.4907, 0.6656], ["O", "4b", 0.1996, 0.873, 0.1486], ["O", "4b", 0.2009, 0.7931, 0.5076], ["O", "4b", 0.217, 0.902, 0.8334], ["O", "4b", 0.2223, 0.6094, 0.8992], ["O", "4b", 0.2358, 0.2891, 0.7452], ["O", "4b", 0.2369, 0.3889, 0.0828]]}}, "measured": ["The calculation began from the structure of COD 4330274 (Inorganic Chemistry, 2012, doi:10.1021/ic301334c)."], "notes_on_the_results": {"notes": ["Relaxed Li₂Mo₂O₅(SeO₃)₂: space group Pmn2_1, 204 atoms in the primitive cell, 13.09 Å³ per atom, 4.03 g/cm³", "Neighbours: Li1 and Li4 have 4 O at 1.91 to 1.99 Å [LiO₄ tetrahedron, angles 94 to 114°]. Li2 and Li3 have 5 O at 1.98 to 2.09 Å [LiO₅ square pyramid]. Li5, Li6, Li7 and Li8 have 6 O at 1.97 to 2.48 Å. Mo1, Mo3 and Mo6 have 6 O (2 at 1.72 to 1.74, 2 at 1.95 to 1.97 and 2 at 2.21 to 2.30 Å, the nearest two 102 to 104° apart) [MoO₆ octahedron, uneven bonds, angles 70 to 104°]. Mo2, Mo4 and Mo5 have 6 O (2 at 1.72 to 1.74 and 4 at 1.95 to 2.33 Å, the nearest two 103 to 104° apart) [MoO₆ octahedron, uneven bonds, angles 71 to 104°]. Se1, Se2, Se3, Se4, Se5, Se6, Se7, Se8, Se9, Se10, Se11 and Se12 have 3 O at 1.65 to 1.81 Å [SeO₃ trigonal pyramid]. O1, O5, O9, O13, O14 and O15 have 1 Se at 1.72 to 1.74 Å and 2 Mo at 2.27 to 2.33 Å. O2, O8, O10, O11, O17 and O18 have 2 Mo at 1.95 to 1.97 Å and 1 Li at 1.97 to 2.09 Å. O3, O7, O12 and O16 have 1 Se at 1.65 to 1.66 Å and 2 Li at 2.15 to 2.18 Å. O4 and O6 have 1 Se at 1.65 Å and 2 Li at 2.48 Å. O19, O20, O21, O23, O25 and O27 have 1 Se at 1.79 to 1.81 Å, 1 Mo at 1.95 to 1.98 Å (Se–O–Mo 129 to 134°) and 1 Li at 2.25 to 2.35 Å. O22, O24, O26, O28, O29 and O30 have 1 Se at 1.73 to 1.75 Å, 1 Li at 2.02 to 2.14 Å and 1 Mo at 2.17 to 2.22 Å. O31, O32, O33, O34, O35, O36, O37, O38, O39, O40, O41 and O42 have 1 Mo at 1.72 to 1.74 Å and 1 Li at 1.91 to 2.10 Å. The shortest Mo–Mo distance is 3.36 Å, Li–Mo 3.36 Å and Li–Li 3.76 Å.", "Formation energy: −1.716 eV per atom, from bcc Li (space group Im-3m), bcc Mo (space group Im-3m), trigonal Se (space group P3_121) and O₂ molecules.", "Magnetism: no moments survive from a start with parallel spins.", "Band gap (rev-vdW-DF2): 2.38 eV, indirect, from Γ to the zone-boundary point k = (0.5, 0.5, 0). The least direct gap is 2.40 eV, at the zone-boundary point k = (0.5, 0.5, 0). Here k is in the reciprocal axes of the conventional cell."]}, "run_times": {"this_calculation": ["The learned potential PET-MAD, first guess at the structure, which DFT may not use (204 atoms): 54 s on 4 vCPUs (Intel Xeon).", "VASP, rev-vdW-DF2 single point, 2 runs (204 atoms): 2.2 h (4 k-points, spin-polarised, light settings) and 4.5 h (8 k-points) on 32 vCPUs (AMD EPYC).", "The learned potential PET-OMat, finite-difference Hessian to precondition DFT's relaxation (204 atoms): 3.0 min on 4 vCPUs (AMD EPYC).", "VASP, rev-vdW-DF2 relaxation (204 atoms, 4 k-points, 5 steps): 8.0 h on 32 vCPUs (AMD EPYC).", "VASP, rev-vdW-DF2 single point with band energies (204 atoms, 4 k-points, bands at 36 k-points): 9.7 h on 32 vCPUs (Intel Xeon).", "Together these used 781 vCPU-hours."]}}